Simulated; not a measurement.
{"material": "Sn(100) on Sn-ended Zr₂SnC(0001) (211 MAX structure)", "family": "metal films on conducting carbides and nitrides", "design": {"metal": "Sn(100)", "substrate": "Zr2SnC(0001):Sn"}, "interface": "Sn(100) on Sn-ended Zr₂SnC(0001) (211 MAX structure)", "metal_structure": "β-tin", "model": "A clean film on a clean face, at 0 K. It is strained to a common cell with at least six of its atoms to a layer, and never to a smaller one or a multiple of that, even where the two lattices match, so it usually meets the face at many different sites. The work of adhesion is the work to part them, or twice the metal's surface energy if that is less. The contact angle follows from it by the Young–Dupré equation.", "method": "r²SCAN+rVV10 with PAW at 450 eV, in the DFT code. The learned potential PET-MAD searched for the face's reconstruction and the film's placing, and DFT relaxed the lowest that it found, with the ceramic's lower half held and the film's outer layers rigid. There is no dipole correction. Each material's crystal and surface energy, and an insulator's band edges, were calculated once beforehand, and aren't among this design's timed runs.", "check_against_measurements": {"summary": "The work of adhesion was compared with published wetting, mostly read at second hand (Samsonov 1980, Xiao 1996, Nicholas 1998, Frage 2002, and others). Nearly all is of liquid drops, whose works were divided by 0.78, the median ratio of the liquids' measured tensions to the calculated surface energies. Only six pairs on these crystals were scored, too few for a verdict. Changes between Ag, Cu, Co and Ni on TiN were 0.89 J/m² off, against 1.68 for predicting none. The one change of substrate was 2.7 J/m² off, against a single doubtful angle for Co on ZrN, so the least change is supported only for a change of metal. On TiN and TiC, Ag, Cu, Co and Sn came out 0.5 to 1.2 J/m² too high. Pairs that reacted in the laboratory or were disputed were left out, though some are allowed here, such as Co on TiC. The angle was not scored, and the height is unchecked. Those six are all on the rock salt structure. Two that were found later, Cu on Mo₂C and Ag on Ti₂SnC, were missed by 0.1 and 0.2 J/m². The second was calculated to wet fully, so its value is just twice silver's surface energy. The other structures are unchecked, as are films of Sb, Bi and compounds.", "properties": {"work of adhesion": {"bar": "missed, with an error in a change of 1.30 J/m² where at most 0.45 was allowed, on 4 independent changes where 8 were needed", "least_change_taken_as_resolved": "1.5 J/m²"}}}, "warnings": ["This face's ending names its highest atoms, or an ionic crystal's highest cation, which needn't make up its whole outer plane."], "caution": "Some of these results are doubtful; see the notes after them.", "work_of_adhesion_J_per_m2": 1.19, "work_to_part_J_per_m2": 1.47, "work_to_part_before_sides_relax_J_per_m2": 1.82, "work_to_part_by_PET_MAD_J_per_m2": 1.1, "given_back_as_sides_relax_J_per_m2": {"film": 0.28, "ceramic": 0.07}, "contact_angle_degrees": 0, "metal_surface_energy_J_per_m2": 0.59, "ceramic_surface_energy_mean_of_both_faces_J_per_m2": 2.14, "first_layer_above_highest_ceramic_atom_angstrom": 2.96, "first_layer_to_nearest_ceramic_atom": {"Sn–Sn": {"least_angstrom": 2.92, "mean_angstrom": 3.06, "film_atoms": 12, "film_atoms_near_the_least": 11, "near_means_within_angstrom": 0.35}, "Sn–Zr": {"least_angstrom": 5.37, "mean_angstrom": 5.65, "film_atoms": 12, "film_atoms_near_the_least": 11, "near_means_within_angstrom": 0.35}, "Sn–C": {"least_angstrom": 6.56, "mean_angstrom": 6.85, "film_atoms": 12, "film_atoms_near_the_least": 11, "near_means_within_angstrom": 0.35}}, "in_the_top_angstrom_of_a_cell_of_the_bare_face": "1 Sn", "area_angstrom2": 107.9, "film_principal_strains": [0.0405, -0.0663], "angle_as_laid_between_film_shortest_in_plane_bond_and_face_shortest_repeat_degrees": 0.0, "k_mesh": [3, 2, 1], "crystals": ["Zr₂SnC is indexed in P63/mmc, with a = 3.366 Å, c = 14.620 Å, as DFT relaxed it. It started from the Materials Project's entry mp-4613, which PET-MAD relaxed first."], "structure_relaxed_by_PET_MAD": {"cell_angstrom": [[8.414, -2.915, 0.0], [3.366, 11.658, 0.0], [0.0, 0.0, 35.24]], "elements": ["Sn", "Sn", "Sn", "Sn", "Sn", "Sn", "Sn", "Sn", "Sn", "Sn", "Sn", "Zr", "Zr", "Zr", "Zr", "Zr", "Zr", "Zr", "Zr", "Zr", "Zr", "Zr", "C", "C", "C", "C", "C", "C", "C", "C", "C", "C", "C", "Zr", "Zr", "Zr", "Zr", "Zr", "Zr", "Zr", "Zr", "Zr", "Zr", "Zr", "Sn", "Sn", "Sn", "Sn", "Sn", "Sn", "Sn", "Sn", "Sn", "Sn", "Sn", "Zr", "Zr", "Zr", "Zr", "Zr", "Zr", "Zr", "Zr", "Zr", "Zr", "Zr", "C", "C", "C", "C", "C", "C", "C", "C", "C", "C", "C", "Zr", "Zr", "Zr", "Zr", "Zr", "Zr", "Zr", "Zr", "Zr", "Zr", "Zr", "Sn", "Sn", "Sn", "Sn", "Sn", "Sn", "Sn", "Sn", "Sn", "Sn", "Sn", "Sn", "Sn", "Sn", "Sn", "Sn", "Sn", "Sn", "Sn", "Sn", "Sn", "Sn", "Sn", "Sn", "Sn", "Sn", "Sn", "Sn", "Sn", "Sn", "Sn", "Sn", "Sn", "Sn", "Sn", "Sn", "Sn", "Sn", "Sn", "Sn", "Sn", "Sn", "Sn", "Sn", "Sn", "Sn", "Sn", "Sn"], "positions_angstrom": [[10.144, 3.939, 17.748], [5.037, 6.822, 17.731], [8.378, 0.995, 17.763], [3.36, 3.915, 17.727], [6.666, 3.858, 17.722], [6.68, -1.931, 17.742], [1.657, 1.013, 17.745], [5.061, 0.912, 17.737], [8.332, 6.729, 17.754], [3.378, 9.742, 17.73], [6.678, 9.718, 17.735], [3.369, 7.781, 15.309], [6.726, 7.775, 15.317], [1.678, 4.866, 15.323], [5.043, 4.864, 15.315], [8.405, 4.844, 15.322], [8.399, -0.968, 15.327], [3.363, 1.946, 15.328], [6.72, 1.941, 15.317], [10.081, 7.762, 15.326], [5.04, 10.699, 15.315], [5.032, -0.977, 15.314], [5.043, 8.75, 14.066], [8.404, 8.74, 14.068], [3.359, 5.832, 14.07], [6.726, 5.828, 14.07], [10.088, 5.827, 14.073], [1.673, 2.916, 14.082], [5.04, 2.916, 14.072], [8.406, 2.912, 14.07], [3.351, 11.663, 14.077], [3.356, 0.005, 14.068], [6.722, -0.003, 14.073], [10.09, 3.887, 12.821], [5.043, 6.804, 12.818], [8.406, 0.972, 12.824], [3.356, 3.888, 12.824], [6.723, 3.887, 12.82], [6.721, -1.942, 12.823], [1.672, 0.979, 12.825], [5.04, 0.974, 12.821], [8.407, 6.799, 12.821], [3.356, 9.722, 12.822], [6.722, 9.72, 12.818], [3.366, 7.772, 10.399], [6.731, 7.772, 10.399], [1.683, 4.858, 10.399], [5.048, 4.858, 10.399], [8.414, 4.858, 10.399], [8.414, -0.972, 10.399], [3.366, 1.943, 10.399], [6.731, 1.943, 10.399], [10.097, 7.772, 10.399], [5.048, 10.687, 10.399], [5.048, -0.972, 10.399], [10.095, 3.89, 7.977], [5.047, 6.805, 7.977], [8.412, 0.976, 7.977], [3.364, 3.89, 7.977], [6.73, 3.89, 7.977], [6.73, -1.939, 7.977], [1.681, 0.976, 7.977], [5.047, 0.976, 7.977], [8.412, 6.805, 7.977], [3.364, 9.72, 7.977], [6.73, 9.72, 7.977], [5.047, 8.748, 6.723], [8.412, 8.748, 6.723], [3.364, 5.834, 6.723], [6.73, 5.834, 6.723], [10.095, 5.834, 6.723], [1.681, 2.919, 6.723], [5.047, 2.919, 6.723], [8.412, 2.919, 6.723], [8.412, -2.91, 6.723], [3.364, 0.004, 6.723], [6.73, 0.004, 6.723], [3.364, 7.777, 5.5], [6.729, 7.777, 5.5], [1.681, 4.862, 5.5], [5.047, 4.862, 5.5], [8.412, 4.862, 5.5], [8.412, -0.967, 5.5], [3.364, 1.947, 5.5], [6.729, 1.947, 5.5], [10.095, 7.777, 5.5], [5.047, 10.691, 5.5], [5.047, -0.967, 5.5], [11.978, 7.005, 20.643], [15.146, 12.607, 20.641], [9.614, 8.865, 20.468], [12.199, 13.475, 20.517], [15.082, 6.839, 20.658], [18.247, 12.447, 20.614], [13.503, 9.746, 20.648], [10.418, 4.364, 20.657], [10.748, 11.239, 21.471], [8.11, 6.3, 20.666], [16.569, 9.746, 20.616], [13.489, 3.893, 20.645], [15.069, 9.692, 23.751], [13.373, 3.867, 23.76], [12.293, 10.556, 23.943], [10.538, 4.728, 23.823], [9.423, 11.801, 24.002], [7.813, 5.945, 23.829], [13.987, 6.839, 23.849], [15.479, 12.737, 23.753], [11.153, 7.733, 23.767], [12.647, 13.64, 23.881], [16.837, 6.001, 23.917], [18.334, 11.923, 23.771], [12.989, 7.21, 26.806], [14.672, 13.04, 26.806], [10.184, 8.182, 26.806], [11.867, 14.011, 26.806], [15.793, 6.239, 26.806], [17.476, 12.068, 26.806], [13.129, 10.368, 26.806], [11.446, 4.539, 26.806], [10.324, 11.34, 26.806], [8.642, 5.51, 26.806], [15.934, 9.396, 26.806], [14.251, 3.567, 26.806], [15.232, 9.639, 29.74], [13.55, 3.81, 29.74], [12.428, 10.611, 29.74], [10.745, 4.782, 29.74], [9.623, 11.582, 29.74], [7.94, 5.753, 29.74], [13.69, 6.968, 29.74], [15.373, 12.797, 29.74], [10.885, 7.939, 29.74], [12.568, 13.768, 29.74], [16.495, 5.996, 29.74], [18.177, 11.825, 29.74]]}, "structure_relaxed_by_DFT": {"cell_angstrom": [[8.414, -2.915, 0.0], [3.366, 11.658, 0.0], [0.0, 0.0, 35.24]], "elements": ["Sn", "Sn", "Sn", "Sn", "Sn", "Sn", "Sn", "Sn", "Sn", "Sn", "Sn", "Zr", "Zr", "Zr", "Zr", "Zr", "Zr", "Zr", "Zr", "Zr", "Zr", "Zr", "C", "C", "C", "C", "C", "C", "C", "C", "C", "C", "C", "Zr", "Zr", "Zr", "Zr", "Zr", "Zr", "Zr", "Zr", "Zr", "Zr", "Zr", "Sn", "Sn", "Sn", "Sn", "Sn", "Sn", "Sn", "Sn", "Sn", "Sn", "Sn", "Zr", "Zr", "Zr", "Zr", "Zr", "Zr", "Zr", "Zr", "Zr", "Zr", "Zr", "C", "C", "C", "C", "C", "C", "C", "C", "C", "C", "C", "Zr", "Zr", "Zr", "Zr", "Zr", "Zr", "Zr", "Zr", "Zr", "Zr", "Zr", "Sn", "Sn", "Sn", "Sn", "Sn", "Sn", "Sn", "Sn", "Sn", "Sn", "Sn", "Sn", "Sn", "Sn", "Sn", "Sn", "Sn", "Sn", "Sn", "Sn", "Sn", "Sn", "Sn", "Sn", "Sn", "Sn", "Sn", "Sn", "Sn", "Sn", "Sn", "Sn", "Sn", "Sn", "Sn", "Sn", "Sn", "Sn", "Sn", "Sn", "Sn", "Sn", "Sn", "Sn", "Sn", "Sn", "Sn", "Sn"], "positions_angstrom": [[10.185, 3.914, 17.742], [5.066, 6.808, 17.724], [8.405, 1.004, 17.76], [3.368, 3.912, 17.722], [6.678, 3.85, 17.725], [6.65, -1.946, 17.748], [1.656, 1.021, 17.718], [5.039, 0.933, 17.733], [8.378, 6.72, 17.741], [3.368, 9.754, 17.721], [6.662, 9.715, 17.731], [3.37, 7.779, 15.299], [6.73, 7.773, 15.308], [1.678, 4.862, 15.31], [5.043, 4.863, 15.301], [8.408, 4.839, 15.315], [8.392, -0.969, 15.32], [3.358, 1.948, 15.314], [6.718, 1.938, 15.307], [10.08, 7.764, 15.316], [5.037, 10.696, 15.304], [5.027, -0.974, 15.306], [5.046, 8.749, 14.055], [8.406, 8.744, 14.058], [3.362, 5.834, 14.057], [6.73, 5.828, 14.058], [10.089, 5.828, 14.062], [1.67, 2.918, 14.068], [5.041, 2.918, 14.058], [8.407, 2.911, 14.06], [3.35, 11.665, 14.066], [3.354, 0.007, 14.058], [6.718, 0.0, 14.063], [10.091, 3.888, 12.805], [5.046, 6.806, 12.801], [8.405, 0.972, 12.808], [3.358, 3.889, 12.806], [6.726, 3.888, 12.805], [6.722, -1.94, 12.809], [1.672, 0.98, 12.808], [5.038, 0.976, 12.805], [8.41, 6.801, 12.807], [3.357, 9.723, 12.806], [6.724, 9.721, 12.803], [3.366, 7.772, 10.399], [6.731, 7.772, 10.399], [1.683, 4.858, 10.399], [5.048, 4.858, 10.399], [8.414, 4.858, 10.399], [8.414, -0.972, 10.399], [3.366, 1.943, 10.399], [6.731, 1.943, 10.399], [10.097, 7.772, 10.399], [5.048, 10.687, 10.399], [5.048, -0.972, 10.399], [10.095, 3.89, 7.977], [5.047, 6.805, 7.977], [8.412, 0.976, 7.977], [3.364, 3.89, 7.977], [6.73, 3.89, 7.977], [6.73, -1.939, 7.977], [1.681, 0.976, 7.977], [5.047, 0.976, 7.977], [8.412, 6.805, 7.977], [3.364, 9.72, 7.977], [6.73, 9.72, 7.977], [5.047, 8.748, 6.723], [8.412, 8.748, 6.723], [3.364, 5.834, 6.723], [6.73, 5.834, 6.723], [10.095, 5.834, 6.723], [1.681, 2.919, 6.723], [5.047, 2.919, 6.723], [8.412, 2.919, 6.723], [8.412, -2.91, 6.723], [3.364, 0.004, 6.723], [6.73, 0.004, 6.723], [3.364, 7.777, 5.5], [6.729, 7.777, 5.5], [1.681, 4.862, 5.5], [5.047, 4.862, 5.5], [8.412, 4.862, 5.5], [8.412, -0.967, 5.5], [3.364, 1.947, 5.5], [6.729, 1.947, 5.5], [10.095, 7.777, 5.5], [5.047, 10.691, 5.5], [5.047, -0.967, 5.5], [11.894, 7.088, 20.666], [15.126, 12.573, 20.677], [9.487, 8.914, 20.531], [12.214, 13.503, 20.574], [15.005, 6.85, 20.698], [18.221, 12.431, 20.662], [13.459, 9.778, 20.634], [10.518, 4.364, 20.709], [10.776, 11.237, 21.473], [8.155, 6.231, 20.698], [16.525, 9.696, 20.674], [13.547, 3.896, 20.684], [15.114, 9.689, 23.652], [13.436, 3.858, 23.738], [12.291, 10.448, 23.942], [10.549, 4.595, 23.791], [9.496, 11.927, 24.017], [7.926, 6.044, 23.784], [14.245, 6.778, 23.794], [15.522, 12.72, 23.718], [11.359, 7.531, 23.755], [12.66, 13.533, 23.87], [17.129, 6.034, 23.948], [18.431, 12.046, 23.744], [12.975, 7.223, 26.812], [14.658, 13.052, 26.812], [10.17, 8.195, 26.812], [11.853, 14.024, 26.812], [15.78, 6.252, 26.812], [17.462, 12.081, 26.812], [13.115, 10.381, 26.812], [11.433, 4.552, 26.812], [10.311, 11.352, 26.812], [8.628, 5.523, 26.812], [15.92, 9.409, 26.812], [14.237, 3.58, 26.812], [15.219, 9.652, 29.745], [13.536, 3.823, 29.745], [12.414, 10.624, 29.745], [10.731, 4.794, 29.745], [9.61, 11.595, 29.745], [7.927, 5.766, 29.745], [13.676, 6.98, 29.745], [15.359, 12.81, 29.745], [10.872, 7.952, 29.745], [12.554, 13.781, 29.745], [16.481, 6.009, 29.745], [18.164, 11.838, 29.745]]}, "work_of_adhesion_is_capped": "The calculated work to part is larger than the metal's own work of cohesion, so the work of adhesion is the latter. The work to part is the interface's, and a margin of under about 0.1 J/m² doesn't settle which would break first.", "notes_on_the_results": {"warnings": ["The first layer's atoms have moved sideways against one another by 0.8 Å in rms, so that layer has turned or rearranged under the rest of the film, and the results are for that structure. In PET-MAD this placing takes 1.10 J/m² to part, against a median of 1.10 for all 16."]}, "run_times": ["search of a film's placings with PET-MAD (136 atoms): 94 s on 16 vCPUs (AMD EPYC).", "r²SCAN+rVV10 relaxation of a slab, 6 runs (48 to 136 atoms): 60 to 714 s each on 16 vCPUs (AMD EPYC)."]}